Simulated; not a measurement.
{"formula": "SrBi2O(BO3)2", "space_group": "P6_3/m", "property": "band gap", "method": {"name": "HSE06, without phonons or spin–orbit coupling, but for the values that name the coupling", "program": "dft", "known_error": "In our tests on 56 compounds of Tl, Pb or Bi, HSE06 without spin–orbit coupling missed the measured gap by 0.5 eV on average, and was usually too wide."}, "notes": ["The change that spin–orbit coupling makes to the gap is from HSE06 made self-consistent with it.", "HSE06's band edges weren't searched for again with the coupling, so its gap with that may really be narrower.", "In our tests on 16 gaps under 4 eV, HSE06 with the coupling was 0.2 eV narrower than measured on average, and it can be 1 eV narrower in an ionic crystal."], "caution": "The crystal's structure or ground state is in some doubt; see the notes after the results.", "structure": {"cell": {"a": 9.117, "c": 12.777}, "sites": [["Sr", "6h", 0.0471, 0.3721, 0.25], ["Bi", "12i", 0.0306, 0.3438, 0.5877], ["B", "4e", 0, 0, 0.1162], ["B", "4f", "1/3", "2/3", 0.0801], ["B", "4f", "1/3", "2/3", 0.6337], ["O", "6h", 0.038, 0.6627, 0.25], ["O", "12i", 0.0295, 0.8663, 0.6153], ["O", "12i", 0.175, 0.5225, 0.0808], ["O", "12i", 0.2023, 0.699, 0.6313]], "relaxed_in": "r²SCAN+rVV10", "starting_structure": "a calculated one from the Materials Project"}, "values": {"band_gap_eV": 3.92, "gap_type": "indirect", "valence_top_at": "M", "conduction_bottom_at": "A", "least_direct_gap_eV": 4.07, "least_direct_gap_at": "M", "band_gap_with_spin_orbit_eV": 3.38, "gap_type_with_spin_orbit": "indirect, but nearly direct", "least_direct_gap_with_spin_orbit_eV": 3.4}, "ground_state": {"method": "r²SCAN+rVV10", "program": "dft", "energy_above_hull_meV_per_atom": 0, "band_gap_eV": 3.25, "band_gap_with_spin_orbit_eV": 2.73, "magnetic_order": "none"}, "notes_on_the_results": {"notes": ["The remaining notes are on the crystal's structure and ground state.", "The ground state's band edges weren't searched for again with spin–orbit coupling, so its gap with that may be too wide."]}, "run_times": {"this_property": ["HSE06 single point with band energies (72 atoms, 2×2×2 k-mesh, bands at 2 k-points): 30 s on 32 vCPUs (AMD EPYC).", "HSE06 single point (72 atoms, 2×2×2 k-mesh): 19 s on 32 vCPUs (AMD EPYC).", "HSE06+SOC single point (72 atoms, 2×2×2 k-mesh): 3.8 min on 32 vCPUs (Intel Xeon).", "Together these used 2.4 vCPU-hours."]}}